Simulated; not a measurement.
{"formula": "NiIr2F9", "space_group": "P321", "property": "lattice thermal conductivity", "of": {"temperature_K": 600}, "method": {"name": "the phonons' Boltzmann equation with three-phonon, four-phonon and isotope scattering but none by electrons or spins, and wave-like tunnelling between branches, on forces from r²SCAN+U", "program": "The DFT code, phono3py 4.13 and FourPhonon 1.3, with our own scripts for the force constants", "known_error": "In our tests near 300 K, some in PBEsol, crystals that were too anharmonic for this method or had imaginary modes came out at 0.3 to 4 times the measured value."}, "notes": ["The crystal is taken as perfectly ordered, and any mixing of its elements on one kind of site, as in a solid solution, would usually lower the conductivity, and greatly if their masses differ widely.", "An element's sites are numbered in the order in which the structure lists them.", "The supercells' electrons are smeared by 0.2 eV, which weakens any anomaly that comes from the Fermi surface.", "Wavevectors q are in the reciprocal axes of the conventional cell.", "The values leave out spin–orbit coupling.", "The remaining notes are on the crystal's structure and ground state.", "r²SCAN+U can choose the wrong magnetic order, or give one to a crystal that really has none."], "caution": "Some of these results are doubtful; see the notes after them.", "structure": {"cell": {"a": 4.969, "c": 7.185}, "sites": [["Ni", "1a", 0, 0, 0], ["Ir", "2d", "1/3", "2/3", 0.3376], ["F", "3f", 0.6522, 0, 0.5], ["F", "6g", 0.0382, 0.3358, 0.1769]], "relaxed_in": "r²SCAN+U (U = 2.4 eV on Ni)", "starting_structure": "a calculated one, made by putting other elements into a structure from the Materials Project or the Crystallography Open Database and relaxing it with the learned potential PET-OMat"}, "values": {"conductivity_W_per_m_K": null}, "ground_state": {"method": "r²SCAN+U", "program": "dft", "energy_above_hull_meV_per_atom": 56, "magnetic_order": "ferrimagnetic"}, "notes_on_the_results": {"notes": ["The conductivity isn't settled, since at 600 K the calculated widths of its phonons are on average 10.0% of their frequencies, and we trust this perturbation theory only up to 8%. The fitted force constants give no imaginary phonon.", "The solution itself came to 2.11 W/(m K), as a mean over directions. That and the figures below may be far off, and count as no values. In our tests, crystals that were too anharmonic mostly came out at 0.4 to 0.9 times their measured conductivities, but CuI at 4 times. The force constants were fitted to the forces in 118 randomly displaced supercells, without the long-range forces of Born charges, which need a gap.", "By direction, the solution came to 1.80 W/(m K) in the plane of a and b, and 2.72 along c.", "The forces are those of the ferrimagnetic state that was calculated, at 0 K. Heat that the spins carry is left out, and so is their scattering of phonons. That scattering would lower the lattice's part, above all where the spins are disordered. In r²SCAN+U the crystal has no gap, or one of under 0.1 eV. Heat that electrons carry, which is most of a good metal's, is left out, and so is their scattering of phonons. In our test, InAs, InSb and black phosphorus, whose calculated gaps are under 0.1 eV, came within 13% of their measured conductivities. Cu, TiC and θ-TaN came within 15% of the lattice's part in published calculations that have that scattering, but W was 4 times as high. Al was about 2 to 3.5 times as high as published even without it. TiN, HfN, TaC and NbC, which were checked for their high values, were 4 to 9 times as high as published lattice parts.", "The heat capacity is 3.07 MJ/(m³ K). In displacements as large as classical thermal motion's, the cubic forces are 24% of the harmonic ones. The strongest bonds set that figure, which says little of a loosely held atom. Over all the modes, most of which carry little heat, the phonons' widths are on average 10.0% of their frequencies. Four-phonon collisions make 23% of the scattering of those that carry the heat.", "Half of the heat is carried by phonons below 42 cm⁻¹, and nine tenths below 108, in a spectrum that reaches 641 and whose widest gap runs from 391 to 525. Half is carried by free paths of over 11 nm, in modes that hold 0.90% of the heat capacity. Half is carried by phonons that are faster than 2.7 km/s, and half by those that live longer than 3.7 ps. These medians follow whichever modes still carry the heat, so more scattering can raise them.", "By frequency, in steps of 20 cm⁻¹ from zero, the shares of the heat are 17, 29, 24, 14, 5, 3, 2 and 2%, with 4% above 160. By branch, counted from the lowest at each wavevector, the first 6 carry 36, 30, 19, 2, 2 and 1%, and the other 30 together 9%.", "These are the 8 modes with the largest shares of the heat on this mesh of 847 wavevectors, each with its number of equivalent wavevectors, its frequency, speed and lifetime, and their joint share: branch 1 at q = (1/11, 0, 0), ×6, 15 cm⁻¹, 3.3 km/s, 21 ps, 5.4%; branch 3 at q = (1/11, 0, 0), ×6, 24 cm⁻¹, 4.3 km/s, 12 ps, 5.1%; branch 2 at q = (1/11, 0, 0), ×6, 15 cm⁻¹, 2.7 km/s, 23 ps, 3.9%; branch 2 at q = (0, 1/11, 1/7), ×6, 18 cm⁻¹, 2.7 km/s, 20 ps, 3.0%; branch 1 at q = (1/11, 1/11, 1/7), ×12, 26 cm⁻¹, 2.9 km/s, 11 ps, 2.9%; branch 2 at q = (1/11, 1/11, 1/7), ×12, 28 cm⁻¹, 3.2 km/s, 7.8 ps, 2.6%; branch 1 at q = (1/11, 0, 1/7), ×6, 15 cm⁻¹, 1.9 km/s, 27 ps, 1.9%; branch 3 at q = (1/11, 0, 1/7), ×6, 37 cm⁻¹, 4.0 km/s, 5.6 ps, 1.8%. The modes nearest Γ also stand for the longer waves that the mesh misses, so their shares, and those of the lowest frequencies, depend on the mesh. The four-phonon rates are sampled at random, so the lifetime and share of a mode that is scattered mostly that way can be far off.", "It would be 23% higher without four-phonon scattering, the same with one isotope of each element, and the same by relaxation times. Tunnelling between modes gives 29% of it, or 0.60 W/(m K), which is left out of the shares of the heat above. Our own correction for the longest sound waves, which phono3py's mesh samples poorly, gives 9% of the conductivity. In grains of 100 nm, whose walls scatter every phonon, it is 1.84 W/(m K), or 87% as much. That includes 0.60 W/(m K) of tunnelling, which was calculated again with the walls' scattering added to the modes' widths. Of the heat in those grains, tunnelling aside, half is carried below 47 cm⁻¹ and nine tenths below 120, and the lowest three branches carry 83%. With tunnelling, the conductivity within such a grain is 1.59 W/(m K) along a, 1.59 along b and 2.35 along c. Tunnelling isn't calculated again for the mean values without four-phonon scattering and with one isotope of each element, but is held at 0.60 W/(m K).", "By the fitted force constants, the lowest optical mode at Γ is 93 cm⁻¹, with 71% of its kinetic energy on F (67% on F2) and 25% on Ir; and the lowest mode of the waves that double the cell, at A, is 45 cm⁻¹, moving the atoms mostly perpendicular to c, with 51% of its kinetic energy on Ir and 44% on F (40% on F2). A mode can be low because its atoms are heavy, so these shares needn't show which atom is held most loosely.", "At 600 K its phonons are strongly damped. Heat then also shifts their frequencies, which is left out, and can change the value by a third or more.", "A separate calculation of its harmonic spectrum, by frozen waves, found no imaginary mode at its own wavevectors.", "The remaining notes are on the crystal's structure and ground state.", "The ground state's Fermi level lies about 0.2 eV below a gap of about 1.9 eV, with 1 hole between them for every 12 atoms.", "The crystal comes out as a metal with its U, which suits insulators: a U favours moments, and an order of charges or orbitals that would open a gap can be missed.", "Spin–orbit coupling takes the ground state's density of states at the Fermi level from 0.28 to 0.44 per eV per atom."]}, "run_times": {"this_property": ["Drawing of randomly displaced supercells: 2 s on 4 vCPUs (AMD EPYC).", "r²SCAN+U single point, 122 runs (spin-polarised): from 31 s (36 atoms, 45 k-points) to 2.4 min (60 atoms, 48 k-points) on 16 vCPUs (AMD EPYC), summing to 2.3 h.", "phono3py and FourPhonon, phonon Boltzmann transport with three-phonon scattering and randomly sampled four-phonon processes, after a fit of force constants to given forces (12 atoms, 847 three-phonon q-points): 4.5 min on 16 vCPUs (AMD EPYC).", "Together these used 39 vCPU-hours."]}}